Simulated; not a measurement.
{"property": "capture of carriers at a defect's level", "host": "monoclinic HfO₂", "formula": "HfO2", "space_group": "P2_1/c", "defect": "C on a site of O next to Sc on a site of Hf", "symbol": "C_O–Sc_Hf", "level": "(0/-1)", "lies_on": "site 2 of O's 2 kinds (3 Hf at a mean 2.08 Å in the crystal)", "method": "Every value is calculated by DFT, and not measured, in our plane-wave PAW DFT code. Each is under its method's name: the screened hybrid HSE06; DD-r²SCAN, which is r²SCAN with a share of 1/ε∞ = 0.22 of unscreened exact exchange; the middle-range hybrid HISS; or plain r²SCAN, whose gap is too narrow. The cell has 144 sites, on r²SCAN's lattice, with one mean-value k-point and smooth cutoffs centred on 510 eV (HSE06 and HISS) and 540 eV (DD-r²SCAN and r²SCAN). Each charge's start came from a search of many sites, shapes and spins in r²SCAN and HSE06, on an earlier build. HSE06 relaxed those starts. To find two states that a downhill path joins, one charge's structure is then given the other charge and relaxed. Each method relaxed both states at those spins, and followed each along the line through the minima, with closed shells kept unpolarised. Lower electronic states were searched for at both minima's structures, and not at the other points. The points take a looser SCF tolerance than the default, which moved a test's energy by under 0.2 meV. Where the carrier leaves its orbital on the defect, the difference of the two curves is extended as a straight line. Levels have Kumagai and Oba's correction (Phys. Rev. B 89, 195205), and count from that method's own band edges. The ions beyond the cell are added, as a second vibration that a point charge displaces, to the relaxation energies, Huang–Rhys factors, light, barriers and cross-sections. Cross-sections follow Alkauskas, Yan and Van de Walle (Phys. Rev. B 90, 075202), on each method's anharmonic curves. All take HSE06's electron–phonon coupling with the bands within 26 meV of the edge, uncorrected for the cell's charge, and a point charge's Sommerfeld factor at HSE06's harmonic mean mass. That analysis is by our own code. There is no spin–orbit coupling, dispersion term, vibrational entropy or narrowing of the gap by vibrations.", "lab_check": {"result": "This kind missed most of the marks that were set before it was compared with measurements. Only its levels passed. The figures are HSE06's, mostly for Si, Ge and GaN, and no gate oxide or silicon nitride was checked.", "levels": "Passed in HSE06 and DD-r²SCAN, and missed in the other two. 55 of 57 were found, and missed by 0.13 eV on average (10% of the gap), and by up to 0.67. DD-r²SCAN's missed by 0.13, HISS's by 0.18 and r²SCAN's by 0.28. Differences within a host missed by 0.14 eV, which is 90% of their mean size, though those over 0.2 eV had the right sign in 93% of pairs. The only three in oxides (Ga₂O₃ and ZnO) were all about 0.4 eV too shallow (34 to 71% of their depth). HSE06's gaps of GaN and AlN are 8% too narrow, and the other hybrids' 5 to 16% too wide. Oxides' gaps may be further off.", "relaxation_energies": "Missed. 20 were too large by 0.17 eV on average (53% of the measured mean), as an offset and not a factor, and the other hybrids' were larger still. In GaN about 0.07 eV of that comes from how the measured ones are defined. Changes within a host were good to 28%, and those over 0.1 eV had the right sign in 96% of pairs. Ten phonon energies were 37% too low, largely as they leave out the ions beyond the cell.", "light": "Missed. All 16 energies were too low, by 0.45 eV on average (17%; DD-r²SCAN's missed by 12% and HISS's by 11%) and by up to 1.3 in ZnO, though changes over 0.2 eV within a host all had the right sign. Ten widths in GaN were within 11% on average, but their order was unreliable.", "cross_sections": "Missed badly. 30 of 44 got a value. The 16 that release under three times their relaxation energy were off by a median factor of 10, and by up to 10⁵. The other 14 were off by a median factor of about 6,000, and by up to 10¹⁰ or more, nearly all too low, as were all 7 at attractive centres.", "barriers": "Missed. The cross-sections' own had a value for only 11, which missed by 0.02 eV on average, or as much as their size. Of the 16 classical barriers on the curves, 8 were under 0.1 eV, and the rest were 0.12 to 2.3 eV. So a high barrier or a small cross-section here doesn't show that the real capture is slow."}, "known_error": "A random sample, of 69 levels of 25 defects, was repeated in HSE06 in a cell about twice as large, at one k-point. In gaps over 2 eV the levels moved by 0.3% of the gap on average, the relaxation energies by 1.5% of their mean and the barriers by 5% of theirs. In narrower gaps those were 1.3%, 7% and 27%, the last mostly in a few cases. Cross-sections typically moved under twofold, but at worst by over 10⁵ (in Ge). By the later, fuller set of those repeats, about one in nine distances between the minima, and one in seven Huang–Rhys factors, moved by 10% or more. Searching 26 crossings in all coordinates changed their barriers by about 20% of their mean, and lowered 5 by over 0.1 eV. In a small cell, VASP's HSE06 repeated 172 sums of the two relaxation energies to 0.3% of their mean in the wider gaps, and to 0.5% in the narrower. In one more it ended in another electronic state, and was 55% higher. A barrier that rests on an extended curve is rough. Searching 61 defects again, with three times the random moves, found a lower state at 7 of their 183 stable charges (4%).", "definitions": "Q is the mass-weighted distance along the straight line from the higher charge's minimum (x = 0) to the lower's (x = 1). A charge's relaxation energy is its energy at the other's structure above its own minimum. Its phonon energy is from the cell's curvature along Q about that minimum, and its Huang–Rhys factor counts the phonons in its relaxation. A barrier on the curves is the least classical energy at which the two states meet, with the carrier at its band's edge. Tunnelling or a crossing off the line can make a real activation energy far lower, and a repulsive centre's field adds to it. Marcus's is (released − λ)²/4λ, for the mean relaxation energy λ, where the two are within twofold. A capture is inverted if it releases more than the final charge's relaxation energy. Light's energies are vertical ones, between the level and that band's edge. They're given where they lie in the gap and both charges keep the carrier on the defect, and don't show that it glows. A width is at half height, for a Gaussian. It takes one vibration along the line for all those in the cell, and so is narrower than they would give wherever soft and stiff ones both take part. A cross-section is for direct capture by many phonons alone, into one final structure, and is the coefficient over √(3kT/m), with the density-of-states mass. It leaves out capture through excited or hydrogen-like states, other vibrations, Auger capture and light, so a real one can be far larger. The carrier is taken to be in its band, though many oxides trap holes by themselves. A host's atom between the sites, with an empty site beside it, has sometimes just swung aside by about 1 Å, with its bonds whole. A small v is a vacancy.", "notes_with_values_in_HSE06_unless_they_name_another_method": ["In this host HSE06 traps a hole with no defect, about 0.11 eV from its band's edge. So a defect binds one only by as much as its level is deeper than that.", "Some of these results are doubtful; see the notes after them."], "band_gap_eV": {"HSE06": 5.72, "DD-r²SCAN": 6.58, "HISS": 6.58, "r²SCAN": 4.59}, "level_above_valence_band_eV": {"HSE06": 3.83, "DD-r²SCAN": 4.38, "HISS": 4.53, "r²SCAN": 3.08}, "distance_between_the_minima_u½Å": {"HSE06": 2.51, "DD-r²SCAN": 2.46, "HISS": 2.48, "r²SCAN": 2.39}, "longest_move_of_an_atom_Å": {"HSE06": 0.13, "DD-r²SCAN": 0.12, "HISS": 0.13, "r²SCAN": 0.12}, "part_of_each_relaxation_energy_from_ions_beyond_the_cell_eV": 0.28, "states": [{"charge": 0, "net_spin_μB": 1, "structure_in_HSE06": "One Sc lies on a 7-fold site of Hf, with 6 O at 2.11 to 2.22 Å and 1 C at 2.28 Å. Those two atoms are 2.28 Å apart.", "relaxation_energy_eV": {"HSE06": 1.12, "DD-r²SCAN": 1.16, "HISS": 1.19, "r²SCAN": 1.06}, "phonon_energy_meV": {"HSE06": 33, "DD-r²SCAN": 35, "HISS": 35, "r²SCAN": 34}, "Huang_Rhys_factor": {"HSE06": 29.0, "DD-r²SCAN": 29.0, "HISS": 29.0, "r²SCAN": 26.0}}, {"charge": -1, "net_spin_μB": 0, "structure_in_HSE06": "One C lies 0.89 Å from a 3-fold site of O, with 1 O at 1.48 Å, 2 Hf at 2.11 to 2.36 Å and 1 Sc at 2.21 Å. One Sc lies on a 7-fold site of Hf, with 6 O at 2.08 to 2.23 Å and 1 C at 2.21 Å. Those two atoms are 2.21 Å apart.", "relaxation_energy_eV": {"HSE06": 1.07, "DD-r²SCAN": 1.11, "HISS": 1.15, "r²SCAN": 1.01}, "phonon_energy_meV": {"HSE06": 33, "DD-r²SCAN": 35, "HISS": 35, "r²SCAN": 34}, "Huang_Rhys_factor": {"HSE06": 27.0, "DD-r²SCAN": 27.0, "HISS": 28.0, "r²SCAN": 25.0}}], "electron_capture": {"reaction": "C_O–Sc_Hf(0) + e⁻ → C_O–Sc_Hf(-1)", "centre": "neutral", "energy_released_eV": {"HSE06": 1.89, "DD-r²SCAN": 2.2, "HISS": 2.04, "r²SCAN": 1.51}, "barrier_on_the_curves_eV": {"r²SCAN": 0.07}, "Marcus's_barrier_eV": {"HSE06": 0.14, "DD-r²SCAN": 0.25, "HISS": 0.16, "r²SCAN": 0.05}, "emitted_light_eV": {"HSE06": 0.82, "DD-r²SCAN": 1.09, "HISS": 0.9, "r²SCAN": 0.49}, "its_width_at_0_K_eV": {"HSE06": 0.51, "DD-r²SCAN": 0.53, "HISS": 0.53}, "absorbed_light_that_frees_the_carrier_eV": {"HSE06": 3.01, "DD-r²SCAN": 3.36, "HISS": 3.23, "r²SCAN": 2.57}, "doubts_on_the_cross_section": "With the coupling at C_O–Sc_Hf(0) instead, HSE06 gives 1.1e-19 cm².", "direct_multiphonon_cross_section_at_300_K_cm²": {"HSE06": 5.9e-18, "DD-r²SCAN": 3.6e-19, "HISS": 3.4e-18, "r²SCAN": 6.7e-17}, "its_range_among_the_hybrids_in_decades": 1.2, "in_HSE06": {"coupling_eV_per_u½Å": 0.0046, "coupling_taken_at": "C_O–Sc_Hf(-1)", "Sommerfeld_factor_at_300_K": 1.0, "coefficient_at_300_K_cm³_per_s": 5.6e-11, "cross_section_cm²": {"150 K": 3.4e-18, "450 K": 1.1e-17}, "its_activation_energy_near_300_K_eV": 0.03}}, "hole_capture": {"reaction": "C_O–Sc_Hf(-1) + h⁺ → C_O–Sc_Hf(0)", "centre": "attractive", "energy_released_eV": {"HSE06": 3.83, "DD-r²SCAN": 4.38, "HISS": 4.53, "r²SCAN": 3.08}, "barrier_rests_on_an_extended_curve_in": "DD-r²SCAN and HISS", "Marcus's_barrier_eV": {"HSE06": 1.7, "DD-r²SCAN": 2.32, "HISS": 2.42, "r²SCAN": 1.0}, "emitted_light_eV": {"HSE06": 2.71, "DD-r²SCAN": 3.22, "HISS": 3.34, "r²SCAN": 2.02}, "its_width_at_0_K_eV": {"HSE06": 0.54, "DD-r²SCAN": 0.55, "HISS": 0.56, "r²SCAN": 0.53}, "absorbed_light_that_frees_the_carrier_eV": {"HSE06": 4.9, "DD-r²SCAN": 5.49, "HISS": 5.68, "r²SCAN": 4.09}, "doubts_on_the_cross_section": "In HSE06 the capture releases over three times its relaxation energy, where one vibration gives far too little, and other routes usually take over. An attractive centre often captures much faster through its hydrogen-like states.", "direct_multiphonon_cross_section_at_300_K_cm²": {"HSE06": "under 1e-24", "DD-r²SCAN": "under 1e-24", "HISS": "under 1e-24", "r²SCAN": 1.3e-23}, "in_HSE06": {"coupling_eV_per_u½Å": 0.0053, "coupling_taken_at": "C_O–Sc_Hf(0)", "Sommerfeld_factor_at_300_K": 15.0}}, "agreement_between_methods": {"the_level_lies": {"in the gap's upper half": "HSE06, DD-r²SCAN, HISS and r²SCAN"}, "the_lower_barrier_on_the_curves_is": {"the electron's": "HSE06, DD-r²SCAN, HISS and r²SCAN"}, "the_electron's_capture_is": {"inverted": "HSE06, DD-r²SCAN, HISS and r²SCAN"}, "the_hole's_capture_is": {"inverted": "HSE06, DD-r²SCAN, HISS and r²SCAN"}, "range_of_λ_among_the_hybrids_as_percent_of_its_mean": 6}, "atoms_in_HSE06": {"orbital_that_takes_the_carrier": "By Löwdin's projections at x = 0.5 and one k-point, which can make like atoms differ, it has 49% on C1 (mostly p), 11% on Hf2 (mostly d), 9% on O1 (mostly p) and 8% on Hf1 (mostly d), and 1% on the half of the atoms that is furthest from the defect.", "bonds_and_near_distances_that_change_most_Å_from_0_to_-1": ["O11–Hf1 2.253 → 2.400", "C1–Hf1 2.252 → 2.115", "Hf2–C1 2.489 → 2.363", "O10–Hf1 2.247 → 2.358", "O1–C1 1.384 → 1.484", "O1–Hf3 2.241 → 2.153"], "columns": "atom | place at x = 0, in Å from the defect's middle | move to x = 1, in Å | moments at x = 0 and 1, in μB | Bader charges likewise", "nearest_atoms": ["C1 | -1.12 -0.16 0.17 | 0.01 -0.02 -0.06 | 0.51 0.00 | -0.52 -0.98", "Sc1 | 1.12 0.16 -0.17 | -0.05 -0.03 0.04 | 0.03 0.00 | 2.08 2.07", "O1 | -0.64 1.08 0.54 | 0.00 0.09 -0.06 | 0.13 0.00 | -1.30 -1.26", "O2 | 2.08 -1.35 -1.31 | -0.01 -0.01 0.01 | 0.00 0.00 | -1.40 -1.41", "O3 | 2.59 1.37 -1.11 | 0.00 0.00 0.01 | 0.00 0.00 | -1.41 -1.41", "O4 | 1.66 -1.26 1.33 | 0.01 -0.01 0.03 | 0.01 0.00 | -1.41 -1.41", "O5 | 0.24 0.88 -2.01 | 0.02 -0.03 -0.03 | 0.00 0.00 | -1.36 -1.36", "O6 | 1.99 1.31 1.52 | 0.01 -0.01 0.01 | 0.00 0.00 | -1.41 -1.42", "Hf1 | -1.93 -2.25 0.41 | 0.07 0.10 -0.01 | 0.04 0.00 | 2.66 2.56", "Hf2 | -1.48 -0.13 -2.29 | -0.01 0.01 0.07 | 0.10 0.00 | 2.68 2.63", "O7 | -2.65 1.42 -1.13 | -0.05 0.04 -0.02 | 0.03 0.00 | -1.40 -1.39", "O8 | -3.00 -1.31 -1.30 | -0.10 -0.02 -0.03 | 0.03 0.00 | -1.41 -1.42", "O9 | -1.24 -1.80 2.35 | -0.04 -0.06 0.07 | 0.04 0.00 | -1.35 -1.35", "Hf3 | -2.03 2.83 0.32 | 0.02 -0.01 -0.01 | 0.02 0.00 | 2.75 2.75", "O10 | -2.59 -3.81 -1.06 | 0.01 -0.01 -0.03 | 0.00 0.00 | -1.41 -1.41", "O11 | -3.00 -3.88 1.53 | -0.02 -0.03 0.00 | 0.00 0.00 | -1.40 -1.40"]}, "curves_in_HSE06": {"columns": "x | Q in u½Å | the cell's energy in eV above its own minimum, of C_O–Sc_Hf(0) | of C_O–Sc_Hf(-1). Brackets mark a point that the curve leaves out, as one charge's electrons are changing their state there or before it, and a dash one that wasn't obtained.", "points": ["-1.75 | -4.39 | 2.600 | (4.963)", "-1.29 | -3.23 | 1.402 | (3.756)", "-0.85 | -2.12 | 0.602 | 2.568", "-0.41 | -1.03 | 0.141 | 1.537", "0.00 | 0.00 | 0.000 | 0.789", "0.25 | 0.63 | 0.052 | 0.448", "0.50 | 1.26 | 0.209 | 0.202", "0.75 | 1.88 | 0.470 | 0.051", "1.00 | 2.51 | 0.836 | 0.000", "1.42 | 3.56 | 1.678 | 0.145", "1.84 | 4.63 | 2.849 | 0.608", "2.27 | 5.70 | 4.329 | 1.409", "2.71 | 6.81 | (6.143) | 2.610"]}, "host_crystal": {"primitive_cell_Å": ["5.1136 0.0000 -0.0068", "0.0000 5.1816 0.0000", "-0.8647 0.0000 5.2237"], "supercell_matrix": [[-1, 2, -1], [1, 2, 1], [2, -1, -1]], "nearest_image_Å": 12.4, "means_over_directions_in_r²SCAN": {"optical_permittivity": 4.55, "static_permittivity": 17.6, "mean_longitudinal_optical_phonon_meV": 83}, "masses_of_one_band_and_valley_in_HSE06": {"electron": {"density_of_states": 1.6, "harmonic_mean": 1.3}, "hole": {"density_of_states": 3.1, "harmonic_mean": 2.7}}}, "notes_on_the_results": {"notes_with_values_in_HSE06_unless_they_name_another_method": ["This C_O–Sc_Hf(-1) lies 0.07 eV above the lowest that was found at that charge, which lies on site 1 of O's 2 kinds (4 Hf at a mean 2.20 Å in the crystal). The level between the two charges' lowest states, which needs a change of site, is at 3.76 eV from the valence band's edge.", "C_O–Sc_Hf(-1) is never the lowest charge (a negative U), by at least 0.33 eV: 0 and -2 are equal at 3.43 eV from the valence band's edge, though their lowest states and its own aren't all on one kind of site.", "In the search for starts this pair at -1 lay above its separated parts at every Fermi level, so there it isn't bound, and would last only while they can't move."]}, "run_times": ["HSE06 relaxation and search for lower electronic states in our DFT code, 4 runs (144 atoms): 31 to 38 s each on one H100.", "HSE06 in our DFT code: both charges' relaxations, the points of both curves, and the searches for lower electronic states (144 atoms): 344 s on one H100.", "HSE06 relaxation of the perfect supercell, and band edges in the primitive cell, in our DFT code (144 atoms): 19 s on one H200.", "HSE06 electron–phonon couplings with the band edges in our DFT code (144 atoms): 164 s on one H100.", "DD-r²SCAN in our DFT code: both charges' relaxations, the points of both curves, and the searches for lower electronic states (144 atoms): 310 s on one H100.", "DD-r²SCAN relaxation of the perfect supercell, and band edges in the primitive cell, in our DFT code (144 atoms): 17 s on one H200.", "HISS in our DFT code: both charges' relaxations, the points of both curves, and the searches for lower electronic states (144 atoms): 359 s on one H100.", "HISS relaxation of the perfect supercell, and band edges in the primitive cell, in our DFT code (144 atoms): 49 s on one H200.", "r²SCAN in our DFT code: both charges' relaxations, the points of both curves, and the searches for lower electronic states (144 atoms): 1,503 s on 32 vCPUs (AMD EPYC 9755).", "r²SCAN relaxation of the perfect supercell, and band edges in the primitive cell, in our DFT code (144 atoms): 20 s on 32 vCPUs (AMD EPYC)."]}